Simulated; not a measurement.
{"formula": "Tm5Ni2In4", "space_group": "Pbam", "property": "electric field gradients and quadrupole couplings", "method": {"name": "r²SCAN", "program": "our DFT code", "known_error": "In our tests on 74 crystals, 83 quadrupole couplings of various elements lay typically 10% from the measured ones, and within 25% four times in five, though small ones can be far off."}, "notes": ["The gradients are for atoms at rest. Vzz is the tensor's principal value of largest size. A coupling is the size of eQVzz/h, for the isotope's tabulated quadrupole moment Q (Stone, IAEA, INDC(NDS)-0833, 2021). A site's number counts its element's sites in the structure's order.", "Spin–orbit coupling is left out, which can move the gradients at and beside In. In our tests it moved some heavy elements' by next to nothing, and Bi's in Bi₂Se₃ by over half.", "The gradient at Ni is less sure than the known error says. In our repeats of gradients over 0.3 × 10²¹ V/m² that passed our other checks, our DFT code's and VASP's sizes differed by over a quarter at 17 of 48 sites of Ni and 12 of 44 of Ir, against 4% of all others.", "In our tests on five metals of lanthanides with 4f in the core, each relaxed in both codes, our DFT code's and VASP's gradients at atoms other than the lanthanide and Pt differed by up to a quarter, and small ones and their asymmetries by more.", "Any hyperfine field from the 4f moments of Tm is left out.", "The remaining notes are on the crystal's structure and ground state.", "Tm is calculated as trivalent, with its 4f electrons held in the core, so their moment and levels are left out. Its PAW file is pslibrary's, regenerated with an added f projector that was set by agreement with VASP."], "caution": "Some of these results are doubtful; see the notes after them.", "values": {"sites": {"Tm1": {"Vzz_1e21_V_per_m2": null}, "Tm2": {"Vzz_1e21_V_per_m2": null}, "Tm3": {"Vzz_1e21_V_per_m2": null}, "Ni": {"Vzz_1e21_V_per_m2": 5.0, "asymmetry": 0.35, "isotope": "61Ni", "quadrupole_coupling_size_MHz": 19.6, "highest_NQR_line_MHz": 10.0}, "In1": {"Vzz_1e21_V_per_m2": -10.3, "asymmetry": 0.42, "Vzz_axis": "towards a neighbouring Ni", "isotope": "115In", "quadrupole_coupling_size_MHz": 193, "highest_NQR_line_MHz": 31.7}, "In2": {"Vzz_1e21_V_per_m2": -9.99, "asymmetry": 0.35, "Vzz_axis": "towards a neighbouring Ni", "isotope": "115In", "quadrupole_coupling_size_MHz": 187, "highest_NQR_line_MHz": 30.8}}}, "structure": {"cell": {"a": 7.836, "b": 17.643, "c": 3.531}, "sites": [["Tm", "2a", 0, 0, 0], ["Tm", "4g", 0.1165, 0.4121, 0], ["Tm", "4g", 0.247, 0.2215, 0], ["Ni", "4h", 0.0277, 0.3044, 0.5], ["In", "4h", 0.0729, 0.8478, 0.5], ["In", "4h", 0.2061, 0.5693, 0.5]], "relaxed_in": "r²SCAN", "starting_structure": "a calculated one from the Materials Project"}, "ground_state": {"method": "r²SCAN", "program": "our DFT code", "energy_above_hull_meV_per_atom": 0, "magnetic_order_without_4f_moments": "none"}, "notes_on_the_results": {"notes": ["In 10²¹ V/m², Vzz comes out as −4.18 (asymmetry 0.93) at Tm1, +4.06 (asymmetry 0.31) at Tm2 and +13.8 (asymmetry 0.42) at Tm3. That isn't given as a value, since the 4f electrons are frozen as a round shell, which leaves out their own gradient.", "By Löwdin's projections, In1's p orbital along the axis of Vzz holds 0.93 electrons, and the two across it 0.76 each on average; In2's p orbital along the axis of Vzz holds 0.91 electrons, and the two across it 0.77 each on average. These counts move charge from anions to cations, so they compare only between sites with like neighbours, and to about 0.03 electron. In our tests an imbalance of under 0.2 electron followed the gradient poorly.", "At Ni, a coarser mesh of k-points may change the gradient by up to a quarter, or by 0.04 × 10²¹ V/m² where it is small.", "Where the asymmetry is near 1, Vzz's sign and axis say little."]}, "run_times": {"this_property": ["Our DFT code, r²SCAN single point with electric field gradients, 2 runs (22 atoms): 33 s (200 k-points) and 49 s (420 k-points) on 16 vCPUs (AMD EPYC).", "Our DFT code, r²SCAN single point (22 atoms, 200 k-points): 43 s on 16 vCPUs (AMD EPYC).", "Together these used 33 vCPU-minutes."]}}